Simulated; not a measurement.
{"formula": "Sr4Ir3C5", "space_group": "C2/m", "property": "Mössbauer parameters", "of": {"nucleus": "193Ir"}, "method": {"name": "r²SCAN", "program": "dft", "known_error": "These runs use's own PAW data, which differ from the ground state's."}, "notes": ["Spin–orbit coupling is left out, which can move the gradients at and beside Ir. In our tests it moved some heavy elements' by next to nothing, and Bi's in Bi₂Se₃ by over half.", "Where the asymmetry is near 1, the signs and Vzz's axis say little."], "values": {"sites": {"Ir1": {"isomer_shift_mm_per_s": 0.07, "quadrupole_splitting_mm_per_s": 5.93, "Vzz_1e21_V_per_m2": 33.6, "asymmetry": 0.96, "Vzz_axis": "at 90° to its shortest bond (to C)"}, "Ir2": {"isomer_shift_mm_per_s": 0.91, "quadrupole_splitting_mm_per_s": -10.24, "Vzz_1e21_V_per_m2": -64.8, "asymmetry": 0.38, "Vzz_axis": "towards a neighbouring C"}}, "mean_isomer_shift_mm_per_s": 0.63}, "structure": {"cell": {"a": 11.727, "b": 4.011, "c": 10.488, "beta": 111.53}, "sites": [["Sr", "4i", 0.0997, 0, 0.3991], ["Sr", "4i", 0.2537, 0, 0.8377], ["Ir", "2a", 0, 0, 0], ["Ir", "4i", 0.4573, 0, 0.1659], ["C", "2b", 0, 0.5, 0], ["C", "4i", 0.3303, 0, 0.3919], ["C", "4i", 0.3937, 0, 0.314]], "relaxed_in": "r²SCAN", "starting_structure": "a calculated one from the Alexandria database"}, "ground_state": {"method": "r²SCAN", "program": "dft", "energy_above_hull_meV_per_atom": 23, "magnetic_order": "none"}, "notes_on_the_results": {"notes": ["The parameters are for atoms at rest. Velocities are for the γ ray of 73 keV. The splitting has the sign of eQVzz, for the ground level's tabulated quadrupole moment Q of +751 mb (Stone, IAEA, INDC(NDS)-0833, 2021). A site's number counts its element's sites in the structure's order.", "By Löwdin's projections in the DFT code, Ir1's d orbitals hold 7.89 electrons, and dxy + dx²−y² − (dxz + dyz)/2 − dz² is −0.42, with z along the axis of Vzz; Ir2's d orbitals hold 7.96 electrons, and dxy + dx²−y² − (dxz + dyz)/2 − dz² is +0.61, with z along the axis of Vzz. These counts move charge from anions to cations, so they compare only between sites with like neighbours, and to about 0.03 electron. A positive imbalance makes Vzz more positive, but uneven p orbitals, which aren't counted, often outweigh it.", "The isomer shift is against Ir metal, from the density at the nucleus by a straight line that is fitted to the measured shifts of 7 sites. So few sites make the known error itself unsure, and five of them are complex ions, which we calculated in salts of our own choice."]}, "run_times": {"this_property": ["r²SCAN single point with electric field gradients (12 atoms, 960 k-points): 51 s on 4 vCPUs (Intel Xeon).", "r²SCAN single point with electric field gradients on a coarser k-mesh as a check (12 atoms, 384 k-points): 66 s on 4 vCPUs (Intel Xeon).", "r²SCAN single point (12 atoms, 384 k-points): 15 s on 16 vCPUs (AMD EPYC).", "Together these used 12 vCPU-minutes."]}}